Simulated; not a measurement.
{"formula": "La2Zn3Si", "space_group": "Fmmm", "property": "relaxed structure and formation energy", "method": {"name": "r²SCAN", "program": "dft", "known_error": "On alloys and other crystals with few anions or none in our tests, it missed measured formation enthalpies by 0.05 eV per atom and volumes by 1.5% on average. Its competing phases and elements may have used any of our builds. Put on one zero, their energies agreed within 0.13 meV per atom in nine of ten, but about one magnetic run in fifty ended in another state."}, "notes": ["A learned potential took the relaxation's first steps, and DFT finished it. No distortion of lower symmetry was looked for, except any that an order of spins or orbitals brings, so the crystal may be unstable against one.", "The hull is built from a list of measured and predicted phases of these elements, in the same method. Most of those were relaxed by a learned potential and then loosely by DFT, which in a few left the potential's cell as it was.", "The states at the Fermi level are averaged over about 0.1 eV.", "A label such as La1 counts that element's sites, in the structure's order.", "The formation energy is relative to double hcp La, hcp Zn and diamond Si.", "Our list of phases has no other structure of this formula, so none was compared."], "caution": "Some of these results are doubtful; see the notes after them.", "structure": {"cell": {"a": 8.11, "b": 8.834, "c": 15.235}, "sites": [["La", "8f", 0.25, 0.25, 0.25], ["La", "8g", 0.2436, 0, 0], ["Zn", "8i", 0, 0, 0.1689], ["Zn", "16m", 0, 0.2452, 0.4163], ["Si", "8i", 0, 0, 0.3338]], "relaxed_in": "r²SCAN", "before_relaxation": {"source": "a calculated one from the Alexandria database", "space_group": "Fmmm", "cell": {"a": 7.977, "b": 8.912, "c": 15.397}, "sites": [["La", "8f", 0.25, 0.25, 0.25], ["La", "8g", 0.2427, 0, 0], ["Zn", "8i", 0, 0, 0.169], ["Zn", "16m", 0, 0.2445, 0.4162], ["Si", "8i", 0, 0, 0.334]]}}, "values": {"formation_energy_eV_per_atom": -0.535, "energy_above_hull_meV_per_atom": 26, "cohesive_energy_eV_per_atom": 3.36, "band_gap_eV": 0.0, "states_at_fermi_level_per_eV_per_atom": 0.62, "unenhanced_sommerfeld_coefficient_mJ_per_K2_per_mol_of_atoms": 1.45, "density_g_per_cm3": 6.11, "volume_Å3_per_atom": 22.74, "magnetic_order": "ferromagnetic", "kind_of_order_is_decided_in_this_method": true, "net_moment_μB_per_formula_unit": 0.79, "dimensions_of_bonding": 3, "is_polar": false, "nearest_neighbours_Å": {"Zn–Si": 2.5, "La–Zn": 3.24}, "neighbours": {"La1": "8 Zn at 3.24 Å and 4 Si at 3.26 Å", "La2": "10 Zn (2 at 3.24 and 8 at 3.26 Å), 2 Si at 3.28 Å and 1 La at 3.95 Å", "Zn1": "1 Si at 2.51 Å, 2 Zn at 2.60 Å and 6 La at 3.24 Å", "Zn2": "1 Si at 2.50 Å, 2 Zn at 2.55 and 2.60 Å and 6 La (2 at 3.24 and 4 at 3.26 Å)", "Si": "3 Zn (2 at 2.50 and 1 at 2.51 Å) and 6 La (4 at 3.26 and 2 at 3.28 Å)"}, "lowest_mixture_of_other_formulas": [{"formula": "LaZn2", "space_group": "Imma", "share_of_atoms": 0.5, "formation_energy_eV_per_atom": -0.4, "structure_is_from": "the Materials Project"}, {"formula": "LaZnSi", "space_group": "P6_3/mmc", "share_of_atoms": 0.5, "formation_energy_eV_per_atom": -0.723, "structure_is_by_analogy": true}], "energy_above_that_mixture_meV_per_atom": 26}, "notes_on_the_results": {"notes": ["The relaxed crystal is itself among the listed phases, one from Alexandria.", "DFT often gives a metal weak moments that the real one lacks, so this one's may not be real."]}, "run_times": {"relaxation_and_ground_state": ["The learned potential PET-MAD, first guess at the structure, which DFT may not use (12 atoms): 10 s on 4 vCPUs (AMD EPYC).", "r²SCAN single point, 9 runs: from 7 s (12 atoms, 128 k-points, light settings) to 62 s (12 atoms, 360 k-points, spin-polarised) on 4 vCPUs, summing to 4.3 min.", "r²SCAN single point, 3 runs (spin-polarised, light settings): from 14 s (24 atoms, 64 k-points) to 22 s (24 atoms, 72 k-points) on 16 vCPUs (AMD EPYC), summing to 57 s.", "r²SCAN relaxation (12 atoms, 147 k-points, spin-polarised, 6 steps): 5 s on one H100 GPU.", "r²SCAN single point with band energies (12 atoms, 360 k-points, bands at 160 k-points, spin-polarised): 79 s on 4 vCPUs (AMD EPYC 9R45).", "Together these used 38 vCPU-minutes and 5 s of an H100."]}}